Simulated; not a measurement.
{"formula": "La3MgRh", "space_group": "C2/m", "property": "plasma frequency and Fermi velocity", "method": {"name": "r²SCAN", "program": "The DFT code and BoltzTraP2 26.3.1", "known_error": "In our tests on 28 metals, its plasma frequencies missed the measured ones by 13% in the median and were mostly too high, most of all in the magnets Fe and FeSn, at 1.7 and 2.6 times the measured."}, "notes": ["BoltzTraP2 interpolated the bands from 549 irreducible k-points. The sums over the Fermi surface are at 300 K, without spin–orbit coupling. The plasma frequency is Drude's, unscreened. All electrons are taken to have one mean free path λ, which isn't calculated. Correlations that make electrons heavier are left out."], "structure": {"cell": {"a": 10.655, "b": 7.122, "c": 9.422, "beta": 122.74}, "sites": [["La", "4i", 0.0833, 0, 0.7561], ["La", "4i", 0.3079, 0, 0.2058], ["La", "4i", 0.2974, 0, 0.5841], ["Mg", "4g", 0, 0.2938, 0], ["Rh", "4h", 0, 0.2831, 0.5]], "relaxed_in": "r²SCAN", "starting_structure": "a calculated one from the Alexandria database"}, "values": {"plasma_frequency_eV": 2.73, "rms_fermi_velocity_1e5_m_per_s": 3.2, "resistivity_times_mean_free_path_1e-16_ohm_m2": 22.4, "lowest_plasma_frequency_eV": 2.35, "highest_plasma_frequency_eV": 3.17, "resistivity_times_mean_free_path_along_best_axis_1e-16_ohm_m2": 16.5, "resistivity_times_mean_free_path_along_worst_axis_1e-16_ohm_m2": 30.4}, "ground_state": {"method": "r²SCAN", "program": "dft", "energy_above_hull_meV_per_atom": 57, "magnetic_order": "none"}, "notes_on_the_results": {"notes": ["The plasma frequency is 3.17 eV along b, 2.61 at 14° from c and 2.35 at 14° from the normal to the bc plane, with a root mean square of 2.73. On their own k-mesh, these sums have 0.84 states per eV and atom at the Fermi level.", "The resistivity times λ is 16.5 × 10⁻¹⁶ Ω m² along b, 24.7 at 8° from c and 30.4 at 8° from the normal to the bc plane, with a harmonic mean of 22.4."]}, "run_times": {"this_property": ["r²SCAN single point with band energies, 5 runs (10 atoms, 144 k-points): from 15 s (bands at 320 k-points) to 28 s (bands at 549 k-points) on 16 vCPUs (AMD EPYC), summing to 1.7 min.", "BoltzTraP2, band interpolation and Boltzmann transport, 3 runs (10 atoms, 8 bands): from 4 s (76 irreducible k-points) to 5 s (549 irreducible k-points) on 4 vCPUs (AMD EPYC), summing to 13 s.", "Together these used 28 vCPU-minutes."]}}